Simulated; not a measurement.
{"formula": "BaMg2P2", "space_group": "P-3m1", "property": "Seebeck coefficient against doping and temperature", "of": {"carriers": "electrons"}, "method": {"name": "Boltzmann equation at a constant relaxation time, on HSE06's bands with spin–orbit coupling, as our own script fitted them to its levels and r²SCAN's", "program": "The DFT code and BoltzTraP2 26.3.1"}, "notes": ["BoltzTraP2 interpolated the bands from 319 k-points that symmetry leaves distinct, and misses further points near the edges by about 2 meV.", "Each mass is that of one parabolic band with as many electrons and the same conductivity or Seebeck coefficient.", "The values without an axis are for grains of all orientations side by side.", "While one sign of carrier conducts, the coefficient depends on how the relaxation time changes with energy, and not on its length. The second set of values has scattering in proportion to the density of states, which in doped crystals missed measurements by more, nearly always falling short, and sometimes had the wrong sign.", "The highest power factor is sought among the dopings of 10¹⁷ to 10²¹ per cm³ that give the coefficient the carriers' own sign, and leave the Fermi level within 0.5 eV of the gap.", "Doping only moves the Fermi level in the static crystal's bands, which is crude at 10²¹ per cm³. Phonon drag and polarons are left out, and whether the crystal can be so doped or so heated isn't calculated.", "The remaining notes are on the crystal's structure and ground state.", "The gap in r²SCAN+rVV10 is typically 20 to 30% too narrow, by our tests."], "caution": "Some of these results are doubtful; see the notes after them.", "values": {"net_doping_per_cm3": [1e+18, 1e+19, 1e+20, 1e+21], "seebeck_coefficient_microvolt_per_K": {"300 K": [-519, -323, -143, -40], "600 K": [-611, -414, -223, -75], "900 K": [-665, -468, -273, -106]}, "seebeck_coefficient_with_scattering_by_density_of_states_microvolt_per_K": {"300 K": [-468, -273, -104, -16], "600 K": [-558, -360, -173, -44], "900 K": [-611, -413, -221, -72]}, "seebeck_coefficient_by_axis_microvolt_per_K": {"a": {"300 K": [-519, -323, -144, -42], "600 K": [-613, -415, -224, -78], "900 K": [-668, -470, -276, -109]}, "c": {"300 K": [-516, -319, -139, -14], "600 K": [-597, -399, -206, -32], "900 K": [-636, -437, -241, -50]}}, "conductivity_over_relaxation_time_1e18_per_ohm_m_s": {"300 K": [0.069, 0.69, 6.8, 58], "600 K": [0.066, 0.66, 6.5, 56], "900 K": [0.062, 0.62, 6.1, 54]}, "conductivity_over_relaxation_time_by_axis_1e18_per_ohm_m_s": {"a": {"300 K": [0.094, 0.94, 9.2, 80], "600 K": [0.09, 0.9, 8.8, 79], "900 K": [0.085, 0.85, 8.4, 77]}, "c": {"300 K": [0.02, 0.2, 1.9, 12], "600 K": [0.018, 0.18, 1.7, 11], "900 K": [0.015, 0.15, 1.4, 9.3]}}, "undoped_seebeck_coefficient_microvolt_per_K": {"900 K": -304}, "undoped_seebeck_coefficient_with_scattering_by_density_of_states_microvolt_per_K": {"900 K": -535}, "undoped_seebeck_coefficient_by_axis_microvolt_per_K": {"a": {"900 K": -443}, "c": {"900 K": 443}}, "undoped_conductivity_over_relaxation_time_1e18_per_ohm_m_s": {"900 K": 0.00025}, "undoped_conductivity_over_relaxation_time_by_axis_1e18_per_ohm_m_s": {"a": {"900 K": 0.00032}, "c": {"900 K": 0.00012}}, "undoped_carriers_of_each_sign_per_cm3": {"900 K": 2600000000000000.0}, "fermi_level_above_the_conduction_band_bottom_eV": {"300 K": [-0.09, -0.03, 0.05, 0.27], "600 K": [-0.24, -0.12, 0.02, 0.25], "900 K": [-0.41, -0.23, -0.04, 0.24]}, "conductivity_mass_in_electron_masses": {"300 K": [0.41, 0.41, 0.42, 0.49], "600 K": [0.43, 0.43, 0.44, 0.5], "900 K": [0.45, 0.46, 0.46, 0.52]}, "seebeck_mass_in_electron_masses": {"300 K": [1.2, 1.2, 1.2, 1.3], "600 K": [1.2, 1.2, 1.3, 1.3], "900 K": [1.3, 1.3, 1.3, 1.3]}, "highest_power_factor_over_relaxation_time_1e10_W_per_m_K2_s": {"300 K": 14, "600 K": 38, "900 K": 65}, "doping_at_that_power_factor_per_cm3": {"300 K": 1e+20, "600 K": 3e+20, "900 K": 5e+20}, "seebeck_coefficient_at_that_power_factor_microvolt_per_K": {"300 K": -131, "600 K": -137, "900 K": -145}, "gap_of_these_bands_eV": 1.76}, "structure": {"cell": {"a": 4.354, "c": 7.581}, "sites": [["Ba", "1a", 0, 0, 0], ["Mg", "2d", "1/3", "2/3", 0.3772], ["P", "2d", "1/3", "2/3", 0.7231]], "relaxed_in": "r²SCAN+rVV10", "starting_structure": "a calculated one from the Materials Project"}, "ground_state": {"method": "r²SCAN+rVV10", "program": "dft", "energy_above_hull_meV_per_atom": 0, "magnetic_order": "none"}, "notes_on_the_results": {"notes": ["The bands are r²SCAN's, corrected by a fit to HSE06's own levels at 60 k-points. Near the edges the fit misses a point that is left out of it by about 2 meV, on average.", "The bands have a gap of 1.76 eV, against a gap of 1.46 eV in r²SCAN with spin–orbit coupling.", "Within 0.3 eV of their bottom, the conduction bands have minima at M (3 valleys). Valleys with a barrier of under 15 meV between them count as one.", "The undoped values hang on the gap, and the coefficient above all on the assumption that electrons and holes have the same relaxation time. At 900 K they hold only for a perfect crystal, since a real one's defects can outnumber so few carriers. At 900 K the coefficient can be tens of μV/K off, since the sums count no state over 18 kT from the Fermi level. At 300 and 600 K the gap is too wide for the sums to give them."], "on_the_method": {"known_error": "In our only tests with gaps over 1 eV in r²SCAN, on three oxides and TiCoSb, whose gaps reach 2.2 eV, it fell short of all 14 measured coefficients, typically by a third."}}, "run_times": {"this_property": ["r²SCAN single point, 2 runs (5 atoms): 5 s (81 k-points) and 7 s (375 k-points) on 4 vCPUs (AMD EPYC).", "r²SCAN single point with band energies, 3 runs (5 atoms, 81 k-points): from 4 s (bands at 12 k-points) to 7 s (bands at 68 k-points) on 4 vCPUs (AMD EPYC), summing to 17 s.", "r²SCAN+SOC single point with band energies, 4 runs (5 atoms, 81 k-points): from 6 s (bands at 4 k-points) to 14 s (bands at 44 k-points) on 4 vCPUs (AMD EPYC), summing to 35 s.", "r²SCAN+SOC single point with band energies, 2 runs (5 atoms, 81 k-points): 12 s (bands at 160 k-points) and 14 s (bands at 162 k-points) on 16 vCPUs (AMD EPYC).", "Gaussian-process model of a hybrid's correction to the bands, 3 runs: 1 to 2 s each on 4 vCPUs (AMD EPYC), summing to 4 s.", "HSE06+SOC single point with band energies, 2 runs (5 atoms, 75 k-points, light settings): 45 s (bands at 20 k-points) and 68 s (bands at 28 k-points) on 16 vCPUs (AMD EPYC).", "BoltzTraP2, band interpolation and Boltzmann transport (5 atoms, 6 bands, 319 irreducible k-points): 4 s on 4 vCPUs (AMD EPYC).", "BoltzTraP2, band interpolation and search for valleys (5 atoms, 6 bands, 319 irreducible k-points): 3 s on 4 vCPUs (AMD EPYC).", "Together these used 42 vCPU-minutes."]}}